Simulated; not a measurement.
{"formula": "NaSnP", "space_group": "P6_3mc", "property": "Seebeck coefficient against doping and temperature", "of": {"carriers": "holes"}, "method": {"name": "Boltzmann equation at a constant relaxation time, on r²SCAN's bands with spin–orbit coupling and without rVV10", "program": "The DFT code and BoltzTraP2 26.3.1", "known_error": "In our tests on 18 doped crystals with gaps under 1 eV in r²SCAN, it missed 76 measured coefficients by 24 μV/K in the median, and nine in ten by under 100. Our checks add no k-points between the lines that a note describes, so a value can occasionally be off by several times what they show, above all where many bands cross near an edge, as in a supercell."}, "notes": ["Each mass is that of one parabolic band with as many holes and the same conductivity or Seebeck coefficient. Those are of the holes alone, and count the undoped crystal's own among them.", "While one sign of carrier conducts, the coefficient depends on how the relaxation time changes with energy, and not on its length. The second set of values has scattering in proportion to the density of states, which in doped crystals missed measurements by more, nearly always falling short, and sometimes had the wrong sign.", "The highest power factor is sought among the dopings of 10¹⁷ to 10²¹ per cm³ that give the coefficient the carriers' own sign, and leave the Fermi level within 0.5 eV of the gap.", "Doping only moves the Fermi level in the static crystal's bands, which is crude at 10²¹ per cm³. Phonon drag and polarons are left out, and whether the crystal can be so doped or so heated isn't calculated."], "caution": "Some of these results are doubtful; see the notes after them.", "structure": {"cell": {"a": 3.887, "c": 11.529}, "sites": [["Na", "2b", "1/3", "2/3", 0], ["Sn", "2a", 0, 0, 0.2215], ["P", "2b", "1/3", "2/3", 0.3353]], "relaxed_in": "r²SCAN+rVV10", "starting_structure": "a calculated one from the Materials Project"}, "values": {"net_doping_per_cm3": [1e+18, 1e+19, 1e+20, 1e+21], "seebeck_coefficient_microvolt_per_K": {"300 K": [571, 373, 175, 30], "600 K": [626, 432, 234, 59], "900 K": [162, 450, 270, 87]}, "seebeck_coefficient_with_scattering_by_density_of_states_microvolt_per_K": {"300 K": [571, 372, 173, 22], "600 K": [617, 425, 226, 45], "900 K": [39, 430, 257, 67]}, "seebeck_coefficient_by_axis_microvolt_per_K": {"a": {"300 K": [606, 408, 210, 47], "600 K": [651, 474, 276, 88], "900 K": [-343, 427, 315, 123]}, "c": {"300 K": [568, 370, 171, 25], "600 K": [623, 426, 228, 52], "900 K": [454, 455, 262, 77]}}, "conductivity_over_relaxation_time_1e18_per_ohm_m_s": {"300 K": [0.058, 0.58, 5.7, 48], "600 K": [0.055, 0.54, 5.4, 47], "900 K": [0.12, 0.53, 5.1, 46]}, "conductivity_over_relaxation_time_by_axis_1e18_per_ohm_m_s": {"a": {"300 K": [0.0074, 0.075, 0.81, 14], "600 K": [0.0098, 0.097, 1.0, 14], "900 K": [0.068, 0.12, 1.2, 15]}, "c": {"300 K": [0.16, 1.6, 15, 120], "600 K": [0.14, 1.4, 14, 110], "900 K": [0.24, 1.3, 13, 110]}}, "undoped_seebeck_coefficient_microvolt_per_K": {"600 K": -174, "900 K": -127}, "undoped_seebeck_coefficient_with_scattering_by_density_of_states_microvolt_per_K": {"600 K": -406, "900 K": -221}, "undoped_seebeck_coefficient_by_axis_microvolt_per_K": {"a": {"600 K": -714, "900 K": -500}, "c": {"600 K": 416, "900 K": 285}}, "undoped_conductivity_over_relaxation_time_1e18_per_ohm_m_s": {"600 K": 0.0048, "900 K": 0.12}, "undoped_conductivity_over_relaxation_time_by_axis_1e18_per_ohm_m_s": {"a": {"600 K": 0.0038, "900 K": 0.096}, "c": {"600 K": 0.0069, "900 K": 0.17}}, "undoped_carriers_of_each_sign_per_cm3": {"600 K": 3.5e+16, "900 K": 9.3e+17}, "fermi_level_below_the_valence_band_top_eV": {"300 K": [-0.12, -0.06, 0.01, 0.23], "600 K": [-0.28, -0.16, -0.03, 0.22], "900 K": [-0.42, -0.27, -0.08, 0.21]}, "conductivity_mass_in_electron_masses": {"300 K": [0.49, 0.49, 0.5, 0.59], "600 K": [0.52, 0.52, 0.52, 0.6], "900 K": [0.54, 0.54, 0.55, 0.62]}, "seebeck_mass_in_electron_masses": {"300 K": [1.8, 1.8, 1.7, 0.99], "600 K": [1.4, 1.4, 1.4, 1.0], "900 K": [1.3, 1.3, 1.2, 1.0]}, "highest_power_factor_over_relaxation_time_1e10_W_per_m_K2_s": {"300 K": 17, "600 K": 32, "900 K": 47}, "doping_at_that_power_factor_per_cm3": {"300 K": 1e+20, "600 K": 2e+20, "900 K": 3e+20}, "seebeck_coefficient_at_that_power_factor_microvolt_per_K": {"300 K": 172, "600 K": 172, "900 K": 170}, "gap_of_these_bands_eV": 0.84}, "ground_state": {"method": "r²SCAN+rVV10", "program": "dft", "energy_above_hull_meV_per_atom": 0, "magnetic_order": "none"}, "notes_on_the_results": {"notes": ["The undoped crystal's own electrons and holes change the coefficient by 10 μV/K or more up to 10¹⁹ per cm³ at 900 K, and the second set's often at heavier doping and lower temperature too. Those values hang on the gap, and on giving electrons and holes the same relaxation time. r²SCAN usually makes a gap too narrow. HSE06 gives these bands a gap of 1.04 eV.", "The bands have a gap of 0.84 eV, against a gap of 0.87 eV without spin–orbit coupling.", "Within 0.3 eV of their top, the valence bands have maxima at a point near k = (0.11, 0, 0) (one valley, in one spin–orbit branch) and at Γ (one valley, in one spin–orbit branch, 0.01 eV lower). Here k is in the reciprocal axes of the conventional cell. Valleys with a barrier of under 15 meV between them count as one. Where the coupling parts the spins, a valley that is named for a point may lie beside it. Where two bands cross, the interpolation can make the crossing look like a valley.", "The sums count the calculated bands' states within 1.2 eV of the band edges, with BoltzTraP2's limit on the Fermi function's argument (fd._FD_XMAX) set to 60. For the second set, our script finds the mean squared velocity at each energy in bins of 0.005 meV, on up to eight randomly shifted k-meshes.", "BoltzTraP2 interpolated the bands from 528 k-points that symmetry leaves distinct, and misses further points near the edges by about 1 meV. The crystal's lattice planes lie up to 11.5 Å apart, so each k-point near a band edge was put on a line of 16 across the zone, at right angles to those planes. As a check, the sums were repeated with lines of half as many, and with a Fourier series that is smoother from one line to the next, each time with other random shifts. That changes the given tables of Seebeck coefficients and conductivities by 2% or less, with a coefficient's size taken as at least 86 μV/K and at most 500.", "The undoped values hang on the gap, and the coefficient above all on the assumption that electrons and holes have the same relaxation time. At 600 K they hold only for a perfect crystal, since a real one's defects can outnumber so few carriers. At 300 K so few carriers cross the gap that they aren't given.", "The values without an axis are for grains of all orientations side by side. It can conduct under 5% as well in the plane of a and b as it does at best, so the coefficient there is of little use, and a few carriers of the other sign can set it.", "The remaining notes are on the crystal's structure and ground state.", "At its size, the gap in r²SCAN+rVV10 is typically 20 to 40% too narrow, by our tests, and can be under half the real one."]}, "run_times": {"this_property": ["r²SCAN single point, 2 runs (6 atoms): 7 s (72 k-points) and 8 s (400 k-points) on 4 vCPUs (AMD EPYC).", "r²SCAN single point with band energies, 3 runs (6 atoms, 192 k-points): from 7 s (bands at 14 k-points) to 18 s (bands at 92 k-points) on 4 vCPUs (AMD EPYC), summing to 34 s.", "r²SCAN+SOC single point with band energies, 3 runs (6 atoms, 192 k-points): from 7 s (bands at 104 k-points) to 21 s (bands at 95 k-points) on 16 vCPUs, summing to 40 s.", "r²SCAN+SOC single point with band energies, 2 runs (6 atoms, 192 k-points): 89 s (bands at 167 k-points) and 1.9 min (bands at 166 k-points) on 4 vCPUs (Intel Xeon).", "BoltzTraP2, band interpolation and Boltzmann transport, 3 runs (6 atoms, 16 bands): from 23 s (452 irreducible k-points) to 24 s (528 irreducible k-points) on 4 vCPUs (AMD EPYC), summing to 70 s.", "BoltzTraP2, band interpolation and search for valleys (6 atoms, 16 bands, 201 irreducible k-points): 3 s on 4 vCPUs (AMD EPYC).", "Together these used 32 vCPU-minutes."]}}